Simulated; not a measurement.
{"formula": "MgCdS2", "space_group": "R-3m", "property": "lattice thermal conductivity", "of": {"temperature_K": 300}, "method": {"name": "the phonons' Boltzmann equation with three-phonon, four-phonon and isotope scattering, and wave-like tunnelling between branches, on forces from r²SCAN", "program": "The DFT code, phono3py 4.13 and FourPhonon 1.3, with our own scripts for the force constants", "known_error": "In our test of r²SCAN near 300 K on 7 crystals with such strongly damped phonons, it was typically a factor of 1.4 from the measured value, and mostly too low."}, "notes": ["Mg and Cd are ordered here on sites with like surroundings, over which a real sample may mix them at random. The conductivity is the ordered model's. Scattering by disorder is left out, so the disordered alloy's may be several times lower, above all where it mixes unlike masses.", "The conductivity is a mean over directions, for the perfect lattice as it is at 0 K, whether or not that survives to this temperature.", "The force constants were fitted to the forces in 108 randomly displaced supercells, with Born charges found by perturbation theory with r²SCAN.", "The strongest bonds set the cubic forces' share, which says little of a loosely held atom.", "The carriers' medians are weighted by the heat that each mode carries, and that of the free path needn't be the product of the other two. These medians follow whichever modes still carry the heat, so more scattering can raise them.", "Branches are counted from the lowest at each wavevector.", "The phonons' mesh has 3,249 wavevectors, and a listed mode's share of the heat is that of all its equivalent wavevectors together. The modes nearest Γ also stand for the longer waves that the mesh misses, so their shares, and those of the lowest frequencies, depend on the mesh.", "Tunnelling between branches is in the conductivity, and is left out of the shares of the heat and of the medians.", "Wavevectors q are in the reciprocal axes of the conventional cell.", "The remaining notes are on the crystal's structure and ground state.", "The gap in r²SCAN is typically 20 to 30% too narrow, by our tests."], "caution": "Some of these results are doubtful; see the notes after them.", "structure": {"cell": {"a": 3.774, "c": 18.505}, "sites": [["Mg", "3a", 0, 0, 0], ["Cd", "3b", 0, 0, 0.5], ["S", "6c", 0, 0, 0.2541]], "relaxed_in": "r²SCAN", "starting_structure": "a calculated one from the Alexandria database"}, "values": {"conductivity_W_per_m_K": 2.8, "conductivity_by_axis_W_per_m_K": {"a": 2.9, "b": 2.9, "c": 2.5}, "isotopically_pure_conductivity_W_per_m_K": 2.8, "conductivity_in_100_nm_grains_W_per_m_K": 2.2, "conductivity_by_axis_within_one_100_nm_grain_W_per_m_K": {"a": 2.5, "b": 2.5, "c": 1.8}, "frequency_below_which_heat_is_carried_in_100_nm_grains_cm-1": {"50%": 106, "90%": 228}, "percent_of_heat_by_the_lowest_three_branches_in_100_nm_grains": 51, "lattice_thermal_diffusivity_mm2_per_s": 1.4, "isochoric_heat_capacity_MJ_per_m3_K": 2.03, "heat_carriers": {"median_free_path_nm": 5.0, "median_speed_km_per_s": 2.7, "median_lifetime_ps": 2.7, "percent_of_heat_capacity_that_carries_half_the_heat": 2.4}, "frequency_below_which_heat_is_carried_cm-1": {"50%": 70, "90%": 220}, "percent_of_heat_by_frequency_cm-1": {"0 to 25": 6, "25 to 50": 31, "50 to 75": 14, "75 to 100": 7, "100 to 125": 4, "125 to 150": 4, "150 to 175": 7, "175 to 200": 10, "200 to 225": 7, "225 to 250": 4, "over 250": 5}, "percent_of_heat_by_branch": {"1": 16, "2": 21, "3": 24, "4": 5, "5": 7, "6": 6, "7 to 12": 21}, "modes_that_carry_the_most_heat": [{"branch": 3, "at": "q = (1/19, 0, 0)", "equivalent_wavevectors": 6, "frequency_cm-1": 31, "speed_km_per_s": 5.5, "lifetime_ps": 22, "percent_of_heat": 4.8}, {"branch": 3, "at": "q = (0, 0, 1/3)", "equivalent_wavevectors": 2, "frequency_cm-1": 34, "speed_km_per_s": 5.6, "lifetime_ps": 48, "percent_of_heat": 4.5}, {"branch": 2, "at": "q = (0, 1/19, 1/3)", "equivalent_wavevectors": 6, "frequency_cm-1": 26, "speed_km_per_s": 3.0, "lifetime_ps": 62, "percent_of_heat": 3.9}, {"branch": 1, "at": "q = (1/19, 0, 1/3)", "equivalent_wavevectors": 6, "frequency_cm-1": 24, "speed_km_per_s": 2.8, "lifetime_ps": 53, "percent_of_heat": 2.8}, {"branch": 2, "at": "q = (1/19, 0, 1/3)", "equivalent_wavevectors": 6, "frequency_cm-1": 26, "speed_km_per_s": 3.0, "lifetime_ps": 36, "percent_of_heat": 2.3}, {"branch": 3, "at": "q = (0, 1/19, 1/3)", "equivalent_wavevectors": 6, "frequency_cm-1": 44, "speed_km_per_s": 5.1, "lifetime_ps": 12, "percent_of_heat": 2.2}, {"branch": 2, "at": "q = (1/19, 0, 0)", "equivalent_wavevectors": 6, "frequency_cm-1": 17, "speed_km_per_s": 3.0, "lifetime_ps": 28, "percent_of_heat": 1.8}, {"branch": 2, "at": "q = (1/19, 1/19, 1/3)", "equivalent_wavevectors": 12, "frequency_cm-1": 34, "speed_km_per_s": 2.7, "lifetime_ps": 18, "percent_of_heat": 1.4}], "heat_capacity_weighted_anharmonic_linewidth_percent_of_frequency": 4.8, "cubic_forces_at_classical_thermal_displacements_percent_of_harmonic": 23, "four_phonon_percent_of_heat_carrying_phonons_scattering": 11, "tunnelling_percent_of_conductivity": 13}, "ground_state": {"method": "r²SCAN", "program": "dft", "energy_above_hull_meV_per_atom": 60, "magnetic_order": "none"}, "notes_on_the_results": {"notes": ["The conductivity would be 12% higher without four-phonon scattering, and 1% lower in the relaxation-time approximation.", "Our own correction for the longest sound waves, which phono3py's mesh samples poorly, gives 9% of the conductivity.", "The grains' walls are taken to scatter every phonon. The conductivity in grains includes 0.36 W/(m K) of tunnelling, which was calculated again with the walls' scattering added to the modes' widths. The values by axis within one grain include tunnelling.", "Tunnelling isn't calculated again for the mean values without four-phonon scattering and with one isotope of each element, but is held at 0.36 W/(m K).", "By the fitted force constants, the lowest optical mode at Γ is 116 cm⁻¹, moving the atoms mostly perpendicular to c, with 44% of its kinetic energy on Cd, 38% on S and 18% on Mg; and the lowest mode of the waves that double the cell, at q = (0, 0, 3/2), is 64 cm⁻¹, moving the atoms mostly perpendicular to c, with 92% of its kinetic energy on Cd. A mode can be low because its atoms are heavy, so these shares needn't show which atom is held most loosely.", "At 300 K its phonons are strongly damped. Heat then also shifts their frequencies, which is left out, and can change the value by a third or more.", "A separate calculation of its harmonic spectrum, by frozen waves, found no imaginary mode at its own wavevectors.", "The remaining notes are on the crystal's structure and ground state.", "Another structure of this formula, one built by analogy in space group P-4m2, lies 42 meV per atom below the crystal."]}, "run_times": {"this_property": ["Drawing of randomly displaced supercells: 1 s on 4 vCPUs (AMD EPYC).", "r²SCAN single point, 14 runs: from 12 s (32 atoms, 24 k-points) to 21 s (32 atoms, 18 k-points) on 16 vCPUs (Intel Xeon), summing to 3.9 min.", "r²SCAN single point, 98 runs: from 12 s (16 atoms, 20 k-points) to 54 s (32 atoms, 12 k-points) on 4 vCPUs (Intel Xeon), summing to 42 min.", "r²SCAN DFPT permittivity and Born charges with their ground state (4 atoms, 196 k-points, further k-points of its own for the field's response): 30 s on 4 vCPUs (Intel Xeon).", "phono3py and FourPhonon, phonon Boltzmann transport with three-phonon scattering and randomly sampled four-phonon processes, after a fit of force constants to given forces (4 atoms, 3,249 three-phonon q-points): 2.5 min on 16 vCPUs (AMD EPYC).", "Together these used 4.5 vCPU-hours."]}}